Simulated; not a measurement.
{"formula": "La3AuGe2", "space_group": "Pnma", "property": "electric field gradients and quadrupole couplings", "method": {"name": "r²SCAN", "program": "dft", "known_error": "These runs use the DFT code's usual PAW data, as the ground state did."}, "notes": ["The gradients are for atoms at rest. Vzz is the tensor's principal value of largest size. A coupling is the size of eQVzz/h, for the isotope's tabulated quadrupole moment Q (Stone, IAEA, INDC(NDS)-0833, 2021). A site's number counts its element's sites in the structure's order.", "Spin–orbit coupling is left out, which can move the gradients at and beside Au. In our tests it moved some heavy elements' by next to nothing, and Bi's in Bi₂Se₃ by over half.", "The gradients are those of the magnetic state, whose order, uneven filling of the orbitals or slight distortion can give a site a gradient or an asymmetry that the structure's symmetry forbids. Where it makes a site's atoms differ, the largest is given. An NQR line leaves out the hyperfine field of that order, which would split it.", "The remaining notes are on the crystal's structure and ground state.", "r²SCAN can give a metal moments that are too large, or that the real one lacks, and can choose the wrong order."], "caution": "Some of these results are doubtful; see the notes after them.", "structure": {"cell": {"a": 12.323, "b": 4.462, "c": 12.225}, "sites": [["La", "4c", 0.0544, 0.25, 0.125], ["La", "4c", 0.2056, 0.25, 0.8097], ["La", "4c", 0.3749, 0.25, 0.0617], ["Au", "4c", 0.1295, 0.25, 0.3722], ["Ge", "4c", 0.311, 0.25, 0.5017], ["Ge", "4c", 0.4809, 0.25, 0.8161]], "relaxed_in": "r²SCAN", "starting_structure": "a guess, made by putting other elements into a known structure and scaling its cell"}, "values": {"sites": {"La1": {"Vzz_1e21_V_per_m2": 5.58, "asymmetry": 0.71, "isotope": "139La", "quadrupole_coupling_size_MHz": 27.8, "highest_NQR_line_MHz": 5.63}, "La2": {"Vzz_1e21_V_per_m2": 7.04, "asymmetry": 0.48, "isotope": "139La", "quadrupole_coupling_size_MHz": 35.1, "highest_NQR_line_MHz": 7.33}, "La3": {"Vzz_1e21_V_per_m2": 8.61, "asymmetry": 0.09, "isotope": "139La", "quadrupole_coupling_size_MHz": 42.9, "highest_NQR_line_MHz": 9.18}, "Au": {"Vzz_1e21_V_per_m2": 37.7, "asymmetry": 0.11, "Vzz_axis": "at 87° to its shortest bond (to Ge)", "isotope": "197Au", "quadrupole_coupling_size_MHz": 499, "highest_NQR_line_MHz": 250}, "Ge1": {"Vzz_1e21_V_per_m2": -7.88, "asymmetry": 0.99, "isotope": "73Ge", "quadrupole_coupling_size_MHz": 37.4, "highest_NQR_line_MHz": 5.7}, "Ge2": {"Vzz_1e21_V_per_m2": 6.67, "asymmetry": 0.8, "isotope": "73Ge", "quadrupole_coupling_size_MHz": 31.6, "highest_NQR_line_MHz": 4.98}}}, "ground_state": {"method": "r²SCAN", "program": "dft", "energy_above_hull_meV_per_atom": 63, "magnetic_order": "ferromagnetic"}, "notes_on_the_results": {"notes": ["Among the atoms of Au, Vzz lies along 2 different directions.", "By Löwdin's projections in the DFT code, Au's d orbitals hold 9.52 electrons, and dxy + dx²−y² − (dxz + dyz)/2 − dz² is −0.03, with z along the axis of Vzz. These counts move charge from anions to cations, so they compare only between sites with like neighbours, and to about 0.03 electron. A positive imbalance makes Vzz more positive, but uneven p orbitals, which aren't counted, often outweigh it.", "The gradient at Au is less sure than the known error says. Those of linear gold(I) were 11 to 38% too small, and those of square-planar gold(III) up to 1.9 mm/s off, most of all where the measured one is near zero.", "At La1, La2, La3, Ge1 and Ge2, a coarser mesh of k-points may change the gradient by up to a quarter, or by 0.04 × 10²¹ V/m² where it is small.", "Where the asymmetry is near 1, Vzz's sign and axis say little."]}, "run_times": {"this_property": ["r²SCAN single point with electric field gradients (24 atoms, 288 k-points, spin-polarised): 13 min on 16 vCPUs (Intel Xeon).", "r²SCAN single point with electric field gradients on a coarser k-mesh as a check (24 atoms, 126 k-points, spin-polarised): 1.9 min on 16 vCPUs (Intel Xeon).", "r²SCAN single point (24 atoms, 126 k-points, spin-polarised): 2.9 min on 16 vCPUs (Intel Xeon).", "Together these used 4.7 vCPU-hours."]}}